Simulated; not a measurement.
{"formula": "Ba3NiSn2O9", "space_group": "P-3m1", "property": "a calculation that gave no result", "of": {"calculation": "the spins' linear response", "settings": {"transition": "Curie", "functional": "r2SCAN"}}, "method": {"name": "the spins' linear response, for the crystal as relaxed in r²SCAN+U (U = 2.4 eV on Ni)", "program": "dft"}, "notes": ["The remaining notes are on the crystal's structure and ground state.", "r²SCAN+U can choose the wrong magnetic order, or give one to a crystal that really has none."], "caution": "The crystal's structure or ground state is in some doubt; see the notes after the results.", "structure": {"cell": {"a": 5.756, "c": 7.06}, "sites": [["Ba", "1a", 0, 0, 0], ["Ba", "2d", "1/3", "2/3", 0.3411], ["Ni", "1b", 0, 0, 0.5], ["Sn", "2d", "1/3", "2/3", 0.8296], ["O", "3e", 0.5, 0, 0], ["O", "6i", 0.1632, 0.8368, 0.6621]], "relaxed_in": "r²SCAN+U (U = 2.4 eV on Ni)", "starting_structure": "a calculated one from the Alexandria database"}, "ground_state": {"method": "r²SCAN+U", "program": "dft", "energy_above_hull_meV_per_atom": 117, "magnetic_order": "ferrimagnetic"}, "notes_on_the_results": {"notes": ["The calculation in r²SCAN gave no ordering temperature. The response leaves out the U with which the crystal was relaxed. In this calculation the moments die, so there is nothing to couple.", "The remaining notes are on the crystal's structure and ground state.", "The ground state's Fermi level lies about 0.9 eV below a gap of about 1.1 eV, with 2 holes between them for every 15 atoms.", "The crystal comes out as a metal with its U, which suits insulators: a U favours moments, and an order of charges or orbitals that would open a gap can be missed."]}, "run_times": {"this_calculation": ["r²SCAN single point (15 atoms, 100 k-points, spin-polarised, light settings): 42 s on 4 vCPUs (AMD EPYC)."]}}